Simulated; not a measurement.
{"material": "amorphous Hf₀.₇Al₀.₃O₁.₈₅ on GaN", "family": "amorphous insulators on GaN and silicon carbide", "design": {"channel": "GaN", "host": "Hf", "guest": "Al", "share": 0.3, "nitrogen": 0}, "what": "one periodic stack of amorphous Hf₀.₇Al₀.₃O₁.₈₅ and GaN(0001), with two interfaces", "formula": "Al12Ga120Hf28H18N120O83", "method": "Quenched from the melt with the learned potential PET-MAD, and partly relaxed in r²SCAN with the channel's inner planes held. The barriers use this stack's line-up, HSE06 edges for the channel, and dielectric-dependent PBE0 edges for the vibrating glass. The channel is two mirrored halves, whose backs are capped with hydrogen and face each other across a gap.", "check_against_measurements": {"summary": "Barriers for holes were compared with 18 photoemission values from three groups, mostly of simple oxides on GaN. A change of insulator within one group's values was 0.63 eV off, against 1.03 eV for predicting no change, but among the metal oxides alone it was hardly better than predicting no change. Barriers for electrons failed the same check (1.6 eV off, no better than no change), and oxynitrides, the interface's own dipole and the other properties are unchecked.", "properties": {"barrier for holes": {"bar": "missed, with an error in a change of 0.63 eV, where 0.5 was allowed and predicting no change gives 1.03", "least_change_taken_as_resolved": "0.65 eV"}}, "failed": {"barrier for electrons": "an error in a change of 1.63 eV, against a bar of 0.50 and 1.60 for predicting no change"}}, "caveats": ["The hybrid's gaps of these glasses can miss those of real films by about 2 eV either way. Silica's is 9.9 eV against a measured 8.9 (Afanas'ev and Stesmans, 2000), and MgO's barriers on GaN are 2.3 eV for holes and 0.1 for electrons, against a measured 1.2 and 2.8 (Supardan and colleagues, 2019)."], "caution": "Some of these results are doubtful; see the notes after them.", "against_photoemission": "This very pair wasn't compared. In the check's HfO₂ on GaN, the barrier for holes is 0.31 eV above the median of 2 series of measurements (whose values span 1.3 eV). This design may miss by another amount.", "quench_ps": 13.8, "barriers_ev": {"electrons": 1.928, "holes": 1.295}, "r2scan_gap_at_one_k_point_ev": 2.414, "largest_force_left_ev_angstrom": 0.061, "structure_from_learned_potential": {"lattice_angstrom": [[9.567, 5.524, 0.0], [-9.567, 5.524, 0.0], [0.0, 0.0, 45.402]], "sites_fractional": [["Ga", 0.9954, 0.4911, 0.619], ["Ga", 0.1677, 0.8319, 0.618], ["Ga", 0.9968, 0.9943, 0.6163], ["Ga", 0.166, 0.3294, 0.6183], ["Ga", 0.3351, 0.657, 0.6173], ["Ga", 0.3388, 0.1604, 0.62], ["Ga", 0.4987, 0.4913, 0.6183], ["Ga", 0.6668, 0.8321, 0.6167], ["Ga", 0.4975, 0.991, 0.6185], ["Ga", 0.6677, 0.3302, 0.6181], ["Ga", 0.8327, 0.661, 0.6184], ["Ga", 0.8389, 0.1633, 0.6156], ["N", 0.166, 0.6608, 0.6063], ["N", 0.3348, 0.9963, 0.6037], ["N", 0.1701, 0.1618, 0.606], ["N", 0.3342, 0.492, 0.603], ["N", 0.4978, 0.8271, 0.603], ["N", 0.5, 0.3266, 0.6037], ["N", 0.6653, 0.6618, 0.6054], ["N", 0.8324, 0.9943, 0.6016], ["N", 0.6665, 0.1608, 0.6055], ["N", 0.8335, 0.4962, 0.6037], ["N", 0.9989, 0.8268, 0.6034], ["N", 0.0033, 0.3332, 0.6026], ["Ga", 0.1664, 0.6657, 0.5617], ["Ga", 0.3336, 1.0, 0.5609], ["Ga", 0.1679, 0.1664, 0.5616], ["Ga", 0.3336, 0.4988, 0.5606], ["Ga", 0.4996, 0.8328, 0.5605], ["Ga", 0.4997, 0.3321, 0.561], ["Ga", 0.6664, 0.6658, 0.5613], ["Ga", 0.8331, 0.9991, 0.5597], ["Ga", 0.6663, 0.1658, 0.5613], ["Ga", 0.8337, 0.4997, 0.5609], ["Ga", 0.9996, 0.832, 0.5607], ["Ga", 0.0012, 0.3342, 0.5603], ["N", 0.0, 0.5, 0.5467], ["N", 0.1667, 0.8333, 0.5467], ["N", 0.0, 0.0, 0.5467], ["N", 0.1667, 0.3333, 0.5467], ["N", 0.3333, 0.6667, 0.5467], ["N", 0.3333, 0.1667, 0.5467], ["N", 0.5, 0.5, 0.5467], ["N", 0.6667, 0.8333, 0.5467], ["N", 0.5, 0.0, 0.5467], ["N", 0.6667, 0.3333, 0.5467], ["N", 0.8333, 0.6667, 0.5467], ["N", 0.8333, 0.1667, 0.5467], ["Ga", 0.0, 0.5, 0.5036], ["Ga", 0.1667, 0.8333, 0.5036], ["Ga", 0.0, 0.0, 0.5036], ["Ga", 0.1667, 0.3333, 0.5036], ["Ga", 0.3333, 0.6667, 0.5036], ["Ga", 0.3333, 0.1667, 0.5036], ["Ga", 0.5, 0.5, 0.5036], ["Ga", 0.6667, 0.8333, 0.5036], ["Ga", 0.5, 0.0, 0.5036], ["Ga", 0.6667, 0.3333, 0.5036], ["Ga", 0.8333, 0.6667, 0.5036], ["Ga", 0.8333, 0.1667, 0.5036], ["N", 0.1667, 0.6667, 0.4895], ["N", 0.3333, 1.0, 0.4895], ["N", 0.1667, 0.1667, 0.4895], ["N", 0.3333, 0.5, 0.4895], ["N", 0.5, 0.8333, 0.4895], ["N", 0.5, 0.3333, 0.4895], ["N", 0.6667, 0.6667, 0.4895], ["N", 0.8333, 1.0, 0.4895], ["N", 0.6667, 0.1667, 0.4895], ["N", 0.8333, 0.5, 0.4895], ["N", 0.0, 0.8333, 0.4895], ["N", 1.0, 0.3333, 0.4895], ["Ga", 0.1667, 0.6667, 0.4464], ["Ga", 0.3333, 1.0, 0.4464], ["Ga", 0.1667, 0.1667, 0.4464], ["Ga", 0.3333, 0.5, 0.4464], ["Ga", 0.5, 0.8333, 0.4464], ["Ga", 0.5, 0.3333, 0.4464], ["Ga", 0.6667, 0.6667, 0.4464], ["Ga", 0.8333, 1.0, 0.4464], ["Ga", 0.6667, 0.1667, 0.4464], ["Ga", 0.8333, 0.5, 0.4464], ["Ga", 0.0, 0.8333, 0.4464], ["Ga", 1.0, 0.3333, 0.4464], ["N", 0.0, 0.5, 0.4323], ["N", 0.1667, 0.8333, 0.4323], ["N", 0.0, 0.0, 0.4323], ["N", 0.1667, 0.3333, 0.4323], ["N", 0.3333, 0.6667, 0.4323], ["N", 0.3333, 0.1667, 0.4323], ["N", 0.5, 0.5, 0.4323], ["N", 0.6667, 0.8333, 0.4323], ["N", 0.5, 0.0, 0.4323], ["N", 0.6667, 0.3333, 0.4323], ["N", 0.8333, 0.6667, 0.4323], ["N", 0.8333, 0.1667, 0.4323], ["Ga", 0.0, 0.5, 0.3892], ["Ga", 0.1667, 0.8333, 0.3892], ["Ga", 0.0, 0.0, 0.3892], ["Ga", 0.1667, 0.3333, 0.3892], ["Ga", 0.3333, 0.6667, 0.3892], ["Ga", 0.3333, 0.1667, 0.3892], ["Ga", 0.5, 0.5, 0.3892], ["Ga", 0.6667, 0.8333, 0.3892], ["Ga", 0.5, 0.0, 0.3892], ["Ga", 0.6667, 0.3333, 0.3892], ["Ga", 0.8333, 0.6667, 0.3892], ["Ga", 0.8333, 0.1667, 0.3892], ["N", 0.1667, 0.6667, 0.3751], ["N", 0.3333, 1.0, 0.3751], ["N", 0.1667, 0.1667, 0.3751], ["N", 0.3333, 0.5, 0.3751], ["N", 0.5, 0.8333, 0.3751], ["N", 0.5, 0.3333, 0.3751], ["N", 0.6667, 0.6667, 0.3751], ["N", 0.8333, 1.0, 0.3751], ["N", 0.6667, 0.1667, 0.3751], ["N", 0.8333, 0.5, 0.3751], ["N", 0.0, 0.8333, 0.3751], ["N", 1.0, 0.3333, 0.3751], ["H", 0.3333, 1.0, 0.3526], ["H", 0.1667, 0.1667, 0.3526], ["H", 0.3333, 0.5, 0.3526], ["H", 0.5, 0.8333, 0.3526], ["H", 0.6667, 0.6667, 0.3526], ["H", 0.6667, 0.1667, 0.3526], ["H", 0.8333, 0.5, 0.3526], ["H", 0.0, 0.8333, 0.3526], ["H", 1.0, 0.3333, 0.3526], ["Ga", 0.9982, 0.4979, 0.9987], ["Ga", 0.1587, 0.8286, 0.9996], ["Ga", 0.0033, 0.0113, 0.9997], ["Ga", 0.1745, 0.3381, 0.0002], ["Ga", 0.3321, 0.6647, 0.0003], ["Ga", 0.3335, 0.1689, 0.998], ["Ga", 0.5027, 0.5066, 0.9998], ["Ga", 0.6767, 0.8385, 0.9998], ["Ga", 0.4962, 0.0018, 0.9999], ["Ga", 0.6645, 0.3317, 0.9983], ["Ga", 0.8322, 0.6617, 0.002], ["Ga", 0.8288, 0.1653, 0.0023], ["N", 0.1647, 0.6641, 0.014], ["N", 0.3261, 0.9986, 0.0137], ["N", 0.1718, 0.1706, 0.0146], ["N", 0.3373, 0.5051, 0.0153], ["N", 0.5035, 0.8349, 0.0119], ["N", 0.5005, 0.3364, 0.0124], ["N", 0.6696, 0.67, 0.0149], ["N", 0.8359, 0.0036, 0.0155], ["N", 0.6615, 0.1662, 0.0148], ["N", 0.8316, 0.4942, 0.0147], ["N", 0.9968, 0.8376, 0.013], ["N", 0.0024, 0.3334, 0.013], ["Ga", 0.166, 0.666, 0.057], ["Ga", 0.332, 0.0, 0.0567], ["Ga", 0.1679, 0.167, 0.0571], ["Ga", 0.3341, 0.5007, 0.0576], ["Ga", 0.5006, 0.8335, 0.0563], ["Ga", 0.5001, 0.3336, 0.0563], ["Ga", 0.6669, 0.6672, 0.0575], ["Ga", 0.8338, 0.0002, 0.0578], ["Ga", 0.6655, 0.1668, 0.0574], ["Ga", 0.8329, 0.4981, 0.0573], ["Ga", 0.9999, 0.8346, 0.0568], ["Ga", 0.0012, 0.334, 0.0567], ["N", 0.0, 0.5, 0.0713], ["N", 0.1667, 0.8333, 0.0713], ["N", 0.0, 0.0, 0.0713], ["N", 0.1667, 0.3333, 0.0713], ["N", 0.3333, 0.6667, 0.0713], ["N", 0.3333, 0.1667, 0.0713], ["N", 0.5, 0.5, 0.0713], ["N", 0.6667, 0.8333, 0.0713], ["N", 0.5, 0.0, 0.0713], ["N", 0.6667, 0.3333, 0.0713], ["N", 0.8333, 0.6667, 0.0713], ["N", 0.8333, 0.1667, 0.0713], ["Ga", 0.0, 0.5, 0.1144], ["Ga", 0.1667, 0.8333, 0.1144], ["Ga", 0.0, 0.0, 0.1144], ["Ga", 0.1667, 0.3333, 0.1144], ["Ga", 0.3333, 0.6667, 0.1144], ["Ga", 0.3333, 0.1667, 0.1144], ["Ga", 0.5, 0.5, 0.1144], ["Ga", 0.6667, 0.8333, 0.1144], ["Ga", 0.5, 0.0, 0.1144], ["Ga", 0.6667, 0.3333, 0.1144], ["Ga", 0.8333, 0.6667, 0.1144], ["Ga", 0.8333, 0.1667, 0.1144], ["N", 0.1667, 0.6667, 0.1285], ["N", 0.3333, 1.0, 0.1285], ["N", 0.1667, 0.1667, 0.1285], ["N", 0.3333, 0.5, 0.1285], ["N", 0.5, 0.8333, 0.1285], ["N", 0.5, 0.3333, 0.1285], ["N", 0.6667, 0.6667, 0.1285], ["N", 0.8333, 1.0, 0.1285], ["N", 0.6667, 0.1667, 0.1285], ["N", 0.8333, 0.5, 0.1285], ["N", 0.0, 0.8333, 0.1285], ["N", 1.0, 0.3333, 0.1285], ["Ga", 0.1667, 0.6667, 0.1716], ["Ga", 0.3333, 1.0, 0.1716], ["Ga", 0.1667, 0.1667, 0.1716], ["Ga", 0.3333, 0.5, 0.1716], ["Ga", 0.5, 0.8333, 0.1716], ["Ga", 0.5, 0.3333, 0.1716], ["Ga", 0.6667, 0.6667, 0.1716], ["Ga", 0.8333, 1.0, 0.1716], ["Ga", 0.6667, 0.1667, 0.1716], ["Ga", 0.8333, 0.5, 0.1716], ["Ga", 0.0, 0.8333, 0.1716], ["Ga", 1.0, 0.3333, 0.1716], ["N", 0.0, 0.5, 0.1857], ["N", 0.1667, 0.8333, 0.1857], ["N", 0.0, 0.0, 0.1857], ["N", 0.1667, 0.3333, 0.1857], ["N", 0.3333, 0.6667, 0.1857], ["N", 0.3333, 0.1667, 0.1857], ["N", 0.5, 0.5, 0.1857], ["N", 0.6667, 0.8333, 0.1857], ["N", 0.5, 0.0, 0.1857], ["N", 0.6667, 0.3333, 0.1857], ["N", 0.8333, 0.6667, 0.1857], ["N", 0.8333, 0.1667, 0.1857], ["Ga", 0.0, 0.5, 0.2288], ["Ga", 0.1667, 0.8333, 0.2288], ["Ga", 0.0, 0.0, 0.2288], ["Ga", 0.1667, 0.3333, 0.2288], ["Ga", 0.3333, 0.6667, 0.2288], ["Ga", 0.3333, 0.1667, 0.2288], ["Ga", 0.5, 0.5, 0.2288], ["Ga", 0.6667, 0.8333, 0.2288], ["Ga", 0.5, 0.0, 0.2288], ["Ga", 0.6667, 0.3333, 0.2288], ["Ga", 0.8333, 0.6667, 0.2288], ["Ga", 0.8333, 0.1667, 0.2288], ["N", 0.1667, 0.6667, 0.2429], ["N", 0.3333, 1.0, 0.2429], ["N", 0.1667, 0.1667, 0.2429], ["N", 0.3333, 0.5, 0.2429], ["N", 0.5, 0.8333, 0.2429], ["N", 0.5, 0.3333, 0.2429], ["N", 0.6667, 0.6667, 0.2429], ["N", 0.8333, 1.0, 0.2429], ["N", 0.6667, 0.1667, 0.2429], ["N", 0.8333, 0.5, 0.2429], ["N", 0.0, 0.8333, 0.2429], ["N", 1.0, 0.3333, 0.2429], ["H", 0.3333, 1.0, 0.2654], ["H", 0.1667, 0.1667, 0.2654], ["H", 0.3333, 0.5, 0.2654], ["H", 0.5, 0.8333, 0.2654], ["H", 0.6667, 0.6667, 0.2654], ["H", 0.6667, 0.1667, 0.2654], ["H", 0.8333, 0.5, 0.2654], ["H", 0.0, 0.8333, 0.2654], ["H", 1.0, 0.3333, 0.2654], ["O", 0.0079, 0.6698, 0.6991], ["O", 0.0615, 0.2429, 0.8064], ["Al", 0.6274, 0.9657, 0.8996], ["Al", 0.6736, 0.409, 0.7466], ["O", 0.1225, 0.0788, 0.9101], ["O", 0.4961, 0.0637, 0.7178], ["O", 0.1415, 0.7055, 0.9081], ["O", 0.4273, 0.4418, 0.8497], ["Hf", 0.8242, 0.4896, 0.6865], ["Al", 0.969, 0.6335, 0.938], ["O", 0.4796, 0.4497, 0.6588], ["O", 0.9237, 0.6791, 0.8003], ["O", 0.3996, 0.7832, 0.7834], ["O", 0.6165, 0.3794, 0.8377], ["O", 0.7951, 0.9758, 0.9068], ["Hf", 0.7978, 0.5028, 0.8678], ["O", 0.7946, 0.1402, 0.9625], ["O", 0.8984, 0.1633, 0.653], ["Hf", 0.8994, 0.0319, 0.781], ["O", 0.204, 0.8919, 0.8603], ["Hf", 0.314, 0.8221, 0.9368], ["O", 0.8398, 0.4769, 0.9099], ["Hf", 0.5529, 0.8742, 0.814], ["O", 0.31, 0.9812, 0.9139], ["O", 0.4464, 0.9954, 0.9609], ["O", 0.3332, 0.2969, 0.7059], ["Hf", 0.8304, 0.0012, 0.683], ["O", 0.6081, 0.3839, 0.7831], ["O", 0.3091, 0.7856, 0.7044], ["O", 0.9538, 0.4473, 0.6598], ["O", 0.1499, 0.5696, 0.8246], ["O", 0.887, 0.358, 0.7966], ["O", 0.1684, 0.9931, 0.707], ["Hf", 0.6834, 0.2802, 0.8092], ["O", 0.8713, 0.8481, 0.7622], ["Hf", 0.8574, 0.9915, 0.86], ["O", 0.1732, 0.3564, 0.6585], ["Hf", 0.0038, 0.3606, 0.8321], ["Hf", 0.4838, 0.7991, 0.683], ["O", 0.3401, 0.1506, 0.8329], ["Hf", 0.4753, 0.1591, 0.9288], ["O", 0.1696, 0.8669, 0.6578], ["Hf", 0.6742, 0.0872, 0.7349], ["O", 0.6786, 0.9259, 0.767], ["O", 0.6233, 0.3868, 0.7093], ["O", 0.2129, 0.8813, 0.8057], ["Al", 0.9317, 0.7199, 0.7628], ["O", 0.1009, 0.5182, 0.7625], ["Al", 0.0813, 0.3103, 0.8928], ["O", 0.4807, 0.2651, 0.8931], ["O", 0.958, 0.2427, 0.9213], ["O", 0.4978, 0.6456, 0.7085], ["Al", 0.3486, 0.9802, 0.8325], ["O", 0.5545, 0.6929, 0.8222], ["O", 0.5286, 0.5604, 0.9605], ["Al", 0.1916, 0.205, 0.9395], ["Al", 0.4499, 0.2962, 0.8571], ["Al", 0.5043, 0.3215, 0.6783], ["O", 0.5412, 0.0727, 0.8164], ["Hf", 0.2004, 0.6993, 0.7889], ["O", 0.8128, 0.3342, 0.8475], ["Hf", 0.8151, 0.3029, 0.9336], ["O", 0.0797, 0.4497, 0.874], ["O", 0.9599, 0.8903, 0.8654], ["O", 0.7939, 0.163, 0.7002], ["O", 0.7512, 0.865, 0.9604], ["O", 0.3332, 0.1835, 0.956], ["Al", 0.8764, 0.0642, 0.941], ["Hf", 0.0318, 0.8238, 0.8295], ["Hf", 0.5368, 0.5056, 0.8033], ["O", 0.1819, 0.4762, 0.707], ["O", 0.8444, 0.651, 0.6597], ["Hf", 0.205, 0.6667, 0.8673], ["O", 0.3511, 0.378, 0.792], ["Hf", 0.73, 0.7059, 0.9366], ["O", 0.4612, 0.947, 0.6586], ["O", 0.1401, 0.1294, 0.7593], ["O", 0.9871, 0.6463, 0.8568], ["Hf", 0.0008, 0.316, 0.6857], ["O", 0.962, 0.4808, 0.9581], ["O", 0.0264, 0.1524, 0.7037], ["O", 0.3703, 0.6371, 0.6569], ["O", 0.3444, 0.6162, 0.885], ["O", 0.2368, 0.3633, 0.9619], ["O", 0.7058, 0.6189, 0.8666], ["O", 0.8139, 0.6188, 0.9622], ["O", 0.3148, 0.6511, 0.9583], ["Hf", 0.6773, 0.7673, 0.7387], ["O", 0.6474, 0.2916, 0.9573], ["Hf", 0.368, 0.534, 0.9323], ["O", 0.6657, 0.3531, 0.6584], ["Hf", 0.3428, 0.4698, 0.6868], ["O", 0.7834, 0.0028, 0.8187], ["O", 0.5603, 0.63, 0.9103], ["Hf", 0.129, 0.6214, 0.7222], ["O", 0.4786, 0.8432, 0.9164], ["O", 0.9592, 0.9565, 0.6559], ["O", 0.105, 0.7469, 0.754], ["O", 0.7207, 0.2761, 0.7553], ["O", 0.8883, 0.1784, 0.7562], ["Al", 0.9259, 0.3574, 0.7578], ["Hf", 0.2057, 0.1872, 0.8001], ["O", 0.6489, 0.1354, 0.9099], ["Hf", 0.3387, 0.9843, 0.6882], ["O", 0.0239, 0.9925, 0.8121], ["Hf", 0.9982, 0.8352, 0.6827], ["O", 0.664, 0.8658, 0.6568], ["O", 0.8137, 0.5774, 0.7412], ["O", 0.2413, 0.3503, 0.9096], ["O", 0.591, 0.6123, 0.7664], ["O", 0.1242, 0.7771, 0.9602], ["O", 0.3806, 0.8307, 0.8415], ["O", 0.6353, 0.8887, 0.8641], ["O", 0.3865, 0.1569, 0.6612], ["O", 0.9892, 0.195, 0.8627], ["Al", 0.1722, 0.1499, 0.7199], ["O", 0.0252, 0.0856, 0.9611], ["Hf", 0.5272, 0.6363, 0.8663], ["Hf", 0.1055, 0.9041, 0.8982], ["O", 0.8361, 0.8359, 0.7058], ["O", 0.9327, 0.4206, 0.7178], ["O", 0.6486, 0.9106, 0.7121], ["O", 0.9247, 0.7581, 0.9186]]}, "structure_after_r2scan": {"lattice_angstrom": [[9.567, 5.524, 0.0], [-9.567, 5.524, 0.0], [0.0, 0.0, 45.402]], "sites_fractional": [["Ga", 0.9944, 0.492, 0.6189], ["Ga", 0.167, 0.8335, 0.6181], ["Ga", 0.9963, 0.9956, 0.6165], ["Ga", 0.1652, 0.3309, 0.6186], ["Ga", 0.3348, 0.6585, 0.6175], ["Ga", 0.3386, 0.1623, 0.62], ["Ga", 0.4977, 0.4926, 0.6184], ["Ga", 0.6661, 0.8339, 0.6169], ["Ga", 0.4968, 0.9925, 0.6185], ["Ga", 0.6667, 0.3316, 0.6183], ["Ga", 0.8321, 0.6627, 0.6184], ["Ga", 0.8386, 0.1648, 0.6158], ["N", 0.1655, 0.6622, 0.6064], ["N", 0.3343, 0.9979, 0.6037], ["N", 0.1695, 0.1635, 0.6061], ["N", 0.3335, 0.4934, 0.6032], ["N", 0.4971, 0.8285, 0.6031], ["N", 0.4995, 0.3283, 0.6037], ["N", 0.6645, 0.6633, 0.6054], ["N", 0.832, 0.9959, 0.6017], ["N", 0.6662, 0.1624, 0.6056], ["N", 0.8327, 0.4973, 0.6037], ["N", 0.9985, 0.8284, 0.6034], ["N", 0.0029, 0.3344, 0.6026], ["Ga", 0.1663, 0.6659, 0.5618], ["Ga", 0.3336, 0.0003, 0.561], ["Ga", 0.1679, 0.1668, 0.5618], ["Ga", 0.3335, 0.4989, 0.5608], ["Ga", 0.4996, 0.833, 0.5606], ["Ga", 0.4996, 0.3325, 0.5611], ["Ga", 0.6663, 0.666, 0.5615], ["Ga", 0.8331, 0.9993, 0.5598], ["Ga", 0.6662, 0.1661, 0.5615], ["Ga", 0.8335, 0.4998, 0.561], ["Ga", 0.9996, 0.8323, 0.5608], ["Ga", 0.0011, 0.3343, 0.5604], ["N", 0.0, 0.5, 0.5467], ["N", 0.1667, 0.8333, 0.5467], ["N", 0.0, 0.0, 0.5467], ["N", 0.1667, 0.3333, 0.5467], ["N", 0.3333, 0.6667, 0.5467], ["N", 0.3333, 0.1667, 0.5467], ["N", 0.5, 0.5, 0.5467], ["N", 0.6667, 0.8333, 0.5467], ["N", 0.5, 0.0, 0.5467], ["N", 0.6667, 0.3333, 0.5467], ["N", 0.8333, 0.6667, 0.5467], ["N", 0.8333, 0.1667, 0.5467], ["Ga", 0.0, 0.5, 0.5036], ["Ga", 0.1667, 0.8333, 0.5036], ["Ga", 0.0, 0.0, 0.5036], ["Ga", 0.1667, 0.3333, 0.5036], ["Ga", 0.3333, 0.6667, 0.5036], ["Ga", 0.3333, 0.1667, 0.5036], ["Ga", 0.5, 0.5, 0.5036], ["Ga", 0.6667, 0.8333, 0.5036], ["Ga", 0.5, 0.0, 0.5036], ["Ga", 0.6667, 0.3333, 0.5036], ["Ga", 0.8333, 0.6667, 0.5036], ["Ga", 0.8333, 0.1667, 0.5036], ["N", 0.1667, 0.6667, 0.4895], ["N", 0.3333, 1.0, 0.4895], ["N", 0.1667, 0.1667, 0.4895], ["N", 0.3333, 0.5, 0.4895], ["N", 0.5, 0.8333, 0.4895], ["N", 0.5, 0.3333, 0.4895], ["N", 0.6667, 0.6667, 0.4895], ["N", 0.8333, 1.0, 0.4895], ["N", 0.6667, 0.1667, 0.4895], ["N", 0.8333, 0.5, 0.4895], ["N", 0.0, 0.8333, 0.4895], ["N", 1.0, 0.3333, 0.4895], ["Ga", 0.1667, 0.6667, 0.4464], ["Ga", 0.3333, 1.0, 0.4464], ["Ga", 0.1667, 0.1667, 0.4464], ["Ga", 0.3333, 0.5, 0.4464], ["Ga", 0.5, 0.8333, 0.4464], ["Ga", 0.5, 0.3333, 0.4464], ["Ga", 0.6667, 0.6667, 0.4464], ["Ga", 0.8333, 1.0, 0.4464], ["Ga", 0.6667, 0.1667, 0.4464], ["Ga", 0.8333, 0.5, 0.4464], ["Ga", 0.0, 0.8333, 0.4464], ["Ga", 1.0, 0.3333, 0.4464], ["N", 0.0, 0.5, 0.4323], ["N", 0.1667, 0.8333, 0.4323], ["N", 0.0, 0.0, 0.4323], ["N", 0.1667, 0.3333, 0.4323], ["N", 0.3333, 0.6667, 0.4323], ["N", 0.3333, 0.1667, 0.4323], ["N", 0.5, 0.5, 0.4323], ["N", 0.6667, 0.8333, 0.4323], ["N", 0.5, 0.0, 0.4323], ["N", 0.6667, 0.3333, 0.4323], ["N", 0.8333, 0.6667, 0.4323], ["N", 0.8333, 0.1667, 0.4323], ["Ga", 0.0, 0.5, 0.3892], ["Ga", 0.1667, 0.8333, 0.3892], ["Ga", 0.0, 0.0, 0.3892], ["Ga", 0.1667, 0.3333, 0.3892], ["Ga", 0.3333, 0.6667, 0.3892], ["Ga", 0.3333, 0.1667, 0.3892], ["Ga", 0.5, 0.5, 0.3892], ["Ga", 0.6667, 0.8333, 0.3892], ["Ga", 0.5, 0.0, 0.3892], ["Ga", 0.6667, 0.3333, 0.3892], ["Ga", 0.8333, 0.6667, 0.3892], ["Ga", 0.8333, 0.1667, 0.3892], ["N", 0.1667, 0.6667, 0.3751], ["N", 0.3333, 1.0, 0.3751], ["N", 0.1667, 0.1667, 0.3751], ["N", 0.3333, 0.5, 0.3751], ["N", 0.5, 0.8333, 0.3751], ["N", 0.5, 0.3333, 0.3751], ["N", 0.6667, 0.6667, 0.3751], ["N", 0.8333, 1.0, 0.3751], ["N", 0.6667, 0.1667, 0.3751], ["N", 0.8333, 0.5, 0.3751], ["N", 0.0, 0.8333, 0.3751], ["N", 1.0, 0.3333, 0.3751], ["H", 0.3333, 1.0, 0.3526], ["H", 0.1667, 0.1667, 0.3526], ["H", 0.3333, 0.5, 0.3526], ["H", 0.5, 0.8333, 0.3526], ["H", 0.6667, 0.6667, 0.3526], ["H", 0.6667, 0.1667, 0.3526], ["H", 0.8333, 0.5, 0.3526], ["H", 0.0, 0.8333, 0.3526], ["H", 1.0, 0.3333, 0.3526], ["Ga", 0.9984, 0.5012, 0.9986], ["Ga", 0.1587, 0.8322, 0.9998], ["Ga", 0.0028, 0.0145, 0.9996], ["Ga", 0.1744, 0.3411, 0.0002], ["Ga", 0.3317, 0.6676, 0.0002], ["Ga", 0.3334, 0.1718, 0.9982], ["Ga", 0.5024, 0.509, 0.9997], ["Ga", 0.6764, 0.8415, 0.9998], ["Ga", 0.4963, 0.005, 0.9999], ["Ga", 0.6645, 0.3346, 0.9985], ["Ga", 0.832, 0.6643, 0.0022], ["Ga", 0.8287, 0.1686, 0.0022], ["N", 0.1646, 0.6672, 0.014], ["N", 0.3263, 0.0016, 0.0138], ["N", 0.1718, 0.1735, 0.0145], ["N", 0.3376, 0.5079, 0.0152], ["N", 0.5032, 0.8377, 0.0119], ["N", 0.5006, 0.339, 0.0125], ["N", 0.6694, 0.6727, 0.0148], ["N", 0.8359, 0.0067, 0.0154], ["N", 0.6615, 0.1691, 0.0148], ["N", 0.8319, 0.4968, 0.0147], ["N", 0.9964, 0.8404, 0.0131], ["N", 0.0025, 0.3366, 0.0129], ["Ga", 0.1661, 0.6663, 0.0569], ["Ga", 0.3319, 0.0005, 0.0567], ["Ga", 0.1679, 0.1675, 0.0571], ["Ga", 0.3341, 0.5011, 0.0575], ["Ga", 0.5007, 0.834, 0.0563], ["Ga", 0.5001, 0.3339, 0.0563], ["Ga", 0.6667, 0.6674, 0.0574], ["Ga", 0.8339, 0.0005, 0.0577], ["Ga", 0.6655, 0.1671, 0.0574], ["Ga", 0.833, 0.4985, 0.0573], ["Ga", 0.9999, 0.835, 0.0568], ["Ga", 0.0011, 0.3344, 0.0566], ["N", 0.0, 0.5, 0.0713], ["N", 0.1667, 0.8333, 0.0713], ["N", 0.0, 0.0, 0.0713], ["N", 0.1667, 0.3333, 0.0713], ["N", 0.3333, 0.6667, 0.0713], ["N", 0.3333, 0.1667, 0.0713], ["N", 0.5, 0.5, 0.0713], ["N", 0.6667, 0.8333, 0.0713], ["N", 0.5, 0.0, 0.0713], ["N", 0.6667, 0.3333, 0.0713], ["N", 0.8333, 0.6667, 0.0713], ["N", 0.8333, 0.1667, 0.0713], ["Ga", 0.0, 0.5, 0.1144], ["Ga", 0.1667, 0.8333, 0.1144], ["Ga", 0.0, 0.0, 0.1144], ["Ga", 0.1667, 0.3333, 0.1144], ["Ga", 0.3333, 0.6667, 0.1144], ["Ga", 0.3333, 0.1667, 0.1144], ["Ga", 0.5, 0.5, 0.1144], ["Ga", 0.6667, 0.8333, 0.1144], ["Ga", 0.5, 0.0, 0.1144], ["Ga", 0.6667, 0.3333, 0.1144], ["Ga", 0.8333, 0.6667, 0.1144], ["Ga", 0.8333, 0.1667, 0.1144], ["N", 0.1667, 0.6667, 0.1285], ["N", 0.3333, 1.0, 0.1285], ["N", 0.1667, 0.1667, 0.1285], ["N", 0.3333, 0.5, 0.1285], ["N", 0.5, 0.8333, 0.1285], ["N", 0.5, 0.3333, 0.1285], ["N", 0.6667, 0.6667, 0.1285], ["N", 0.8333, 1.0, 0.1285], ["N", 0.6667, 0.1667, 0.1285], ["N", 0.8333, 0.5, 0.1285], ["N", 0.0, 0.8333, 0.1285], ["N", 1.0, 0.3333, 0.1285], ["Ga", 0.1667, 0.6667, 0.1716], ["Ga", 0.3333, 1.0, 0.1716], ["Ga", 0.1667, 0.1667, 0.1716], ["Ga", 0.3333, 0.5, 0.1716], ["Ga", 0.5, 0.8333, 0.1716], ["Ga", 0.5, 0.3333, 0.1716], ["Ga", 0.6667, 0.6667, 0.1716], ["Ga", 0.8333, 1.0, 0.1716], ["Ga", 0.6667, 0.1667, 0.1716], ["Ga", 0.8333, 0.5, 0.1716], ["Ga", 0.0, 0.8333, 0.1716], ["Ga", 1.0, 0.3333, 0.1716], ["N", 0.0, 0.5, 0.1857], ["N", 0.1667, 0.8333, 0.1857], ["N", 0.0, 0.0, 0.1857], ["N", 0.1667, 0.3333, 0.1857], ["N", 0.3333, 0.6667, 0.1857], ["N", 0.3333, 0.1667, 0.1857], ["N", 0.5, 0.5, 0.1857], ["N", 0.6667, 0.8333, 0.1857], ["N", 0.5, 0.0, 0.1857], ["N", 0.6667, 0.3333, 0.1857], ["N", 0.8333, 0.6667, 0.1857], ["N", 0.8333, 0.1667, 0.1857], ["Ga", 0.0, 0.5, 0.2288], ["Ga", 0.1667, 0.8333, 0.2288], ["Ga", 0.0, 0.0, 0.2288], ["Ga", 0.1667, 0.3333, 0.2288], ["Ga", 0.3333, 0.6667, 0.2288], ["Ga", 0.3333, 0.1667, 0.2288], ["Ga", 0.5, 0.5, 0.2288], ["Ga", 0.6667, 0.8333, 0.2288], ["Ga", 0.5, 0.0, 0.2288], ["Ga", 0.6667, 0.3333, 0.2288], ["Ga", 0.8333, 0.6667, 0.2288], ["Ga", 0.8333, 0.1667, 0.2288], ["N", 0.1667, 0.6667, 0.2429], ["N", 0.3333, 1.0, 0.2429], ["N", 0.1667, 0.1667, 0.2429], ["N", 0.3333, 0.5, 0.2429], ["N", 0.5, 0.8333, 0.2429], ["N", 0.5, 0.3333, 0.2429], ["N", 0.6667, 0.6667, 0.2429], ["N", 0.8333, 1.0, 0.2429], ["N", 0.6667, 0.1667, 0.2429], ["N", 0.8333, 0.5, 0.2429], ["N", 0.0, 0.8333, 0.2429], ["N", 1.0, 0.3333, 0.2429], ["H", 0.3333, 1.0, 0.2654], ["H", 0.1667, 0.1667, 0.2654], ["H", 0.3333, 0.5, 0.2654], ["H", 0.5, 0.8333, 0.2654], ["H", 0.6667, 0.6667, 0.2654], ["H", 0.6667, 0.1667, 0.2654], ["H", 0.8333, 0.5, 0.2654], ["H", 0.0, 0.8333, 0.2654], ["H", 1.0, 0.3333, 0.2654], ["O", 0.0075, 0.6726, 0.6982], ["O", 0.058, 0.2528, 0.806], ["Al", 0.627, 0.9742, 0.9001], ["Al", 0.6739, 0.4213, 0.7469], ["O", 0.1237, 0.0872, 0.9106], ["O", 0.4961, 0.0724, 0.7174], ["O", 0.1385, 0.7142, 0.9084], ["O", 0.424, 0.4533, 0.8499], ["Hf", 0.8227, 0.4934, 0.6863], ["Al", 0.9687, 0.6412, 0.9381], ["O", 0.4775, 0.453, 0.6589], ["O", 0.943, 0.6928, 0.7995], ["O", 0.3898, 0.7937, 0.7836], ["O", 0.6112, 0.3876, 0.8383], ["O", 0.7961, 0.9877, 0.9067], ["Hf", 0.7938, 0.5139, 0.868], ["O", 0.7945, 0.1478, 0.9623], ["O", 0.8993, 0.1672, 0.6531], ["Hf", 0.8942, 0.0416, 0.7817], ["O", 0.2013, 0.9038, 0.8605], ["Hf", 0.3148, 0.8298, 0.937], ["O", 0.8365, 0.4851, 0.9099], ["Hf", 0.5452, 0.8819, 0.8136], ["O", 0.3115, 0.9881, 0.9137], ["O", 0.4462, 0.0017, 0.9611], ["O", 0.3324, 0.3008, 0.7059], ["Hf", 0.8299, 0.0061, 0.6832], ["O", 0.6104, 0.3989, 0.7835], ["O", 0.3087, 0.7914, 0.704], ["O", 0.9513, 0.4493, 0.6594], ["O", 0.1438, 0.5803, 0.8247], ["O", 0.8815, 0.3628, 0.7968], ["O", 0.1674, 0.9982, 0.7068], ["Hf", 0.6789, 0.2901, 0.8096], ["O", 0.8694, 0.8573, 0.763], ["Hf", 0.8553, 0.0003, 0.8601], ["O", 0.1729, 0.3623, 0.6586], ["Hf", 0.0006, 0.3709, 0.8321], ["Hf", 0.4843, 0.8045, 0.6832], ["O", 0.336, 0.162, 0.8334], ["Hf", 0.4743, 0.1669, 0.9288], ["O", 0.1684, 0.8712, 0.6577], ["Hf", 0.6736, 0.0956, 0.7349], ["O", 0.6745, 0.9349, 0.767], ["O", 0.623, 0.3968, 0.7094], ["O", 0.2127, 0.8982, 0.8059], ["Al", 0.9341, 0.7332, 0.7624], ["O", 0.094, 0.5281, 0.7628], ["Al", 0.0798, 0.3191, 0.8926], ["O", 0.4792, 0.2766, 0.8937], ["O", 0.9581, 0.2518, 0.9213], ["O", 0.4982, 0.6515, 0.7086], ["Al", 0.3473, 0.9927, 0.8329], ["O", 0.5443, 0.7014, 0.822], ["O", 0.5272, 0.5633, 0.9604], ["Al", 0.1914, 0.2128, 0.9397], ["Al", 0.4452, 0.3072, 0.8578], ["Al", 0.5026, 0.3259, 0.6788], ["O", 0.5356, 0.0833, 0.8164], ["Hf", 0.1895, 0.7114, 0.789], ["O", 0.8114, 0.3492, 0.8475], ["Hf", 0.8149, 0.3116, 0.9335], ["O", 0.0785, 0.459, 0.8741], ["O", 0.9591, 0.9015, 0.8664], ["O", 0.7931, 0.1686, 0.7], ["O", 0.7486, 0.8696, 0.9602], ["O", 0.3324, 0.1899, 0.9562], ["Al", 0.8769, 0.073, 0.9409], ["Hf", 0.0319, 0.8371, 0.8302], ["Hf", 0.531, 0.5142, 0.8041], ["O", 0.1812, 0.4829, 0.7069], ["O", 0.8438, 0.6551, 0.6593], ["Hf", 0.2017, 0.6747, 0.8675], ["O", 0.3483, 0.3845, 0.7915], ["Hf", 0.7268, 0.7089, 0.9372], ["O", 0.461, 0.9516, 0.6586], ["O", 0.1394, 0.1358, 0.7594], ["O", 0.9828, 0.6582, 0.8574], ["Hf", 0.0001, 0.3211, 0.686], ["O", 0.9635, 0.4879, 0.9578], ["O", 0.0264, 0.1573, 0.7036], ["O", 0.3721, 0.6424, 0.657], ["O", 0.3419, 0.626, 0.8859], ["O", 0.2349, 0.3696, 0.9616], ["O", 0.7045, 0.6332, 0.864], ["O", 0.8142, 0.6239, 0.9624], ["O", 0.315, 0.6574, 0.9584], ["Hf", 0.6761, 0.7745, 0.739], ["O", 0.6473, 0.2981, 0.9574], ["Hf", 0.3674, 0.5408, 0.932], ["O", 0.6636, 0.3562, 0.6584], ["Hf", 0.3424, 0.4752, 0.6873], ["O", 0.777, 0.0112, 0.8191], ["O", 0.5605, 0.634, 0.91], ["Hf", 0.1286, 0.6286, 0.7222], ["O", 0.481, 0.8506, 0.9174], ["O", 0.9576, 0.959, 0.6559], ["O", 0.1066, 0.7617, 0.7525], ["O", 0.7183, 0.2861, 0.7548], ["O", 0.8859, 0.1873, 0.7559], ["Al", 0.9218, 0.3657, 0.7581], ["Hf", 0.2017, 0.1955, 0.8002], ["O", 0.6474, 0.1438, 0.9096], ["Hf", 0.3378, 0.9888, 0.6883], ["O", 0.0169, 0.0022, 0.8131], ["Hf", 0.9972, 0.8393, 0.683], ["O", 0.6637, 0.8705, 0.6567], ["O", 0.8132, 0.59, 0.7415], ["O", 0.2401, 0.3581, 0.9091], ["O", 0.5887, 0.6241, 0.7676], ["O", 0.1242, 0.7844, 0.9602], ["O", 0.3773, 0.8414, 0.8421], ["O", 0.6319, 0.8945, 0.8647], ["O", 0.3858, 0.1615, 0.6611], ["O", 0.986, 0.2041, 0.8626], ["Al", 0.1712, 0.1542, 0.7202], ["O", 0.0241, 0.092, 0.9612], ["Hf", 0.5257, 0.6499, 0.8664], ["Hf", 0.1037, 0.9115, 0.8988], ["O", 0.8365, 0.8417, 0.7061], ["O", 0.9312, 0.4266, 0.7177], ["O", 0.6487, 0.918, 0.7122], ["O", 0.9216, 0.7646, 0.9188]]}, "definitions": "The barrier for holes is the channel's valence edge less the insulator's, and that for electrons is the insulator's conduction edge less the channel's. By our own rule, the glass's valence edge passes over one filled level for every 20 anions, which in oxides usually puts it 0.2 to 0.7 eV under the highest, and with nitrogen can put it further. Its conduction edge passes over up to as many empty levels that are spread over fewer than ten atoms.", "notes_on_the_results": {"known_limit": "Against 12 measured cases on GaN and SiC, ten of this method's conduction edges were within about 0.8 eV, as often high as low. MgO's was about 3 eV too low, and that of an oxide of Al and Ti 1.5 eV too high. So a change in the barrier for electrons between insulators was no better than predicting none. "}, "run_times": ["r²SCAN and HSE06 on the channel's crystal (4 atoms): 11 s on 16 vCPUs (Intel Xeon).", "melt, quench and vibrations of the glass with PET-MAD, 6 runs (114 atoms): 2,317 to 2,909 s each on 4 vCPUs (AMD EPYC).", "r²SCAN relaxation of the glass in the DFT code, 6 runs (114 atoms): 196 to 564 s each on 16 vCPUs (AMD EPYC, Intel Xeon).", "levels of the glass in the DFT code, once with HSE06 and twice with dielectric-dependent PBE0, 6 runs (114 atoms): 466 to 752 s each on 16 vCPUs (AMD EPYC).", "melt and quench of the insulator on the channel with PET-MAD, 10 runs (291 atoms): 1,087 to 5,585 s each on 16 vCPUs (AMD EPYC, Intel Xeon).", "r²SCAN relaxation of the stack in the DFT code, 10 runs (381 atoms): 429 to 1,017 s each on 16 vCPUs (AMD EPYC, Intel Xeon)."]}